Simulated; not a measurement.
{"formula": "Ba3AgGa2", "space_group": "Cmmm", "property": "relaxed structure and formation energy", "method": {"name": "r²SCAN", "program": "dft", "known_error": "On alloys and other crystals with few anions or none in our tests, it missed measured formation enthalpies by 0.05 eV per atom and volumes by 1.5% on average. Its competing phases and elements may have used any of our builds. Put on one zero, their energies agreed within 0.13 meV per atom in nine of ten, but about one magnetic run in fifty ended in another state."}, "notes": ["The hull is built from a list of measured and predicted phases of these elements, in the same method. Most of those were relaxed by a learned potential and then loosely by DFT, which in a few left the potential's cell as it was.", "In our tests the cohesive energies of 22 transition metals missed by 0.4 eV per atom on average, and a compound carries its elements' errors in proportion.", "The states at the Fermi level are averaged over about 0.1 eV.", "A label such as Ba1 counts that element's sites, in the structure's order.", "The formation energy is relative to bcc Ba, fcc Ag and α-Ga.", "Our list of phases has no other structure of this formula, so none was compared."], "structure": {"cell": {"a": 5.704, "b": 17.29, "c": 4.122}, "sites": [["Ba", "2a", 0, 0, 0], ["Ba", "4i", 0, 0.3369, 0], ["Ag", "2c", 0.5, 0, 0.5], ["Ga", "4j", 0, 0.1774, 0.5]], "relaxed_in": "r²SCAN", "before_relaxation": {"source": "a guess, made by putting other elements into a known structure and scaling its cell", "space_group": "Cmmm", "cell": {"a": 5.732, "b": 17.298, "c": 4.086}, "sites": [["Ba", "2a", 0, 0, 0], ["Ba", "4i", 0, 0.3423, 0], ["Ag", "2c", 0.5, 0, 0.5], ["Ga", "4j", 0, 0.1777, 0.5]]}}, "values": {"formation_energy_eV_per_atom": -0.32, "energy_above_hull_meV_per_atom": 94, "cohesive_energy_eV_per_atom": 2.76, "band_gap_eV": 0.0, "states_at_fermi_level_per_eV_per_atom": 0.49, "unenhanced_sommerfeld_coefficient_mJ_per_K2_per_mol_of_atoms": 1.16, "density_g_per_cm3": 5.39, "volume_Å3_per_atom": 33.88, "magnetic_order": "none", "dimensions_of_bonding": 3, "is_polar": false, "nearest_neighbours_Å": {"Ba–Ga": 3.44, "Ba–Ag": 3.49}, "neighbours": {"Ba1": "4 Ag at 3.52 Å, 4 Ga at 3.70 Å and 6 Ba (4 at 4.01 and 2 at 4.12 Å)", "Ba2": "6 Ga (2 at 3.44 and 4 at 3.53 Å), 2 Ag at 3.49 Å and 6 Ba (2 at 4.01, 2 at 4.12 and 2 at 4.14 Å)", "Ag": "8 Ba (4 at 3.49 and 4 at 3.52 Å) [cube]", "Ga": "8 Ba (2 at 3.44, 4 at 3.53 and 2 at 3.70 Å)"}, "shortest_distances_of_other_pairs_Å": {"Ga–Ga": 3.8}, "lowest_mixture_of_other_formulas": [{"formula": "Ba8Ga7", "space_group": "P2_13", "share_of_atoms": 0.385, "formation_energy_eV_per_atom": -0.468, "structure_is_from": "the Materials Project"}, {"formula": "BaAg", "space_group": "Pnma", "share_of_atoms": 0.333, "formation_energy_eV_per_atom": -0.267, "structure_is_from": "the Materials Project"}, {"formula": "Ba5Ga6", "space_group": "P6_3/mcm", "share_of_atoms": 0.282, "formation_energy_eV_per_atom": -0.515, "structure_is_from": "the Materials Project"}], "energy_above_that_mixture_meV_per_atom": 94}, "notes_on_the_results": {"notes": ["DFT reaches this structure both by itself and after a learned potential has taken the relaxation's first steps. No distortion of lower symmetry was looked for, except any that an order of spins or orbitals brings, so the crystal may be unstable against one.", "No lower state came from starting with parallel or opposed spins."]}, "run_times": {"relaxation_and_ground_state": ["The learned potential PET-MAD, first guess at the structure, which DFT may not use (6 atoms): 11 s on 4 vCPUs (AMD EPYC).", "r²SCAN single point, 10 runs: from 7 s (6 atoms, 144 k-points, light settings) to 45 s (12 atoms, 72 k-points, spin-polarised, light settings) on 4 vCPUs (AMD EPYC), summing to 3.5 min.", "r²SCAN single point (12 atoms, 72 k-points, spin-polarised, light settings): 21 s on 16 vCPUs (AMD EPYC).", "r²SCAN relaxation (6 atoms, 224 k-points, 6 steps): 12 s on 16 vCPUs (AMD EPYC).", "r²SCAN relaxation (6 atoms, 80 k-points, 4 steps): 10 s on 4 vCPUs (AMD EPYC).", "r²SCAN single point with band energies (6 atoms, 240 k-points, bands at 202 k-points): 8 s on 16 vCPUs (AMD EPYC).", "Together these used 26 vCPU-minutes."]}}